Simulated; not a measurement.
{"formula": "PdSe", "space_group": "P4_2/mbc", "property": "the gap and the moments in a hybrid functional", "method": {"name": "a hybrid functional, starting from the crystal as relaxed in r²SCAN", "program": "dft", "settings": {"hybrid": "PBE0"}, "run_in": "PBE0", "as_run": ["The DFT code calculated the crystal as relaxed in r²SCAN, with no atom moved, in PBE0, which has 25% exact exchange at every range, with the rest of exchange and correlation from PBE."], "in_general": "Bands and any moments are made self-consistent in the hybrid from the ground state's magnetic order, with atoms held and without spin–orbit coupling. The less a crystal screens, the more exact exchange it needs. In our tests against 125 nonmagnetic solids' measured gaps, HSE06 was mostly nearer where PBE0 gave under 5 eV, which averaged 0.5 too wide. PBE0 was nearer above. Beyond 6.5 eV both fell short. The DFT code gives the levels and the moments, and our own scripts find the band edges among them."}, "notes": ["The DFT code calculated the crystal as relaxed in r²SCAN, with no atom moved, in PBE0, which has 25% exact exchange at every range, with the rest of exchange and correlation from PBE."], "values": {"band_gap_by_PBE0_in_eV": 1.48}, "structure": {"cell": {"a": 11.688, "c": 7.057}, "sites": [["Pd", "8g", 0.1128, 0.6128, 0.25], ["Pd", "8h", 0.0448, 0.1303, 0], ["Pd", "8h", 0.2314, 0.3578, 0], ["Se", "8g", 0.4036, 0.9036, 0.25], ["Se", "16i", 0.1103, 0.823, 0.2245]], "relaxed_in": "r²SCAN", "starting_structure": "a measured one from the Crystallography Open Database"}, "notes_on_the_results": {"notes": ["Band gap (PBE0): 1.48 eV, indirect, from Z to a point near k = (0.47, 0, 0.5). At their nearest, the two edges' k-points lie 0.25 Å⁻¹ apart. The least direct gap is 1.54 eV, at a point near k = (0.42, 0, 0.5). r²SCAN's own gap is 0.35 eV, from Γ to a point near k = (0.47, 0, 0.5), and its least direct gap is 0.50 eV. Here k is in the reciprocal axes of the conventional cell."]}, "run_times": {"this_calculation": ["PBE0 single point (48 atoms, 4 k-points): 27 s on 32 vCPUs (AMD EPYC).", "PBE0 single point with band energies (48 atoms, 4 k-points, bands at 9 k-points): 2.3 min on 32 vCPUs (Intel Xeon).", "Together these used 89 vCPU-minutes."]}}